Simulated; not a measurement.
{"formula": "FeRhAl2", "space_group": "I4/mmm", "property": "optical response and colour of a metal", "method": {"name": "r²SCAN", "program": "dft", "known_error": "In our tests on 21 metals, its reflectance near 633 nm missed the measured one by 4 percentage points in the median, but by 19 to 28 in copper, TiN and AuAl₂, and in an earlier test by 38 in VN."}, "notes": ["The spectrum is that of independent particles, without local fields or spin–orbit coupling. The free electrons' damping isn't calculated, but taken as 0.1 eV. The transitions between bands are smeared by 0.1 eV, and their lifetimes, which would smooth peaks and dips, are left out.", "A reflectance is a flat surface's at normal incidence, and the colour is that of its mirror reflection in daylight. They and ε are means over polarisations. The film is free-standing and has that mean ε, and the sunlight is AM1.5G. The sphere is far smaller than the wavelength, and a value for a range is a mean over photon energy.", "These are the figures of the magnetic order that is given, and can change much with that order. The plasma energy and colour can be far off if the moments are false.", "The lowest plasmon is taken as the first energy at which ε₁ rises through zero with an ε₂ under 2, or under 5 if that zero is sharp. The strongest peak of energy loss can lie far higher. Over 8 eV ε₁ often grazes zero, so the plasmon can be many eV wide, and another zero could have counted. Its energy hasn't been tested against measurement.", "The remaining notes are on the crystal's structure and ground state.", "r²SCAN puts the magnetic metals Cr, Fe and Co too low in energy beside many of their compounds, so one that has been made can seem unstable, most of all where that element is among its competing phases.", "r²SCAN can give a metal moments that are too large, or that the real one lacks, and can choose the wrong order."], "values": {"unscreened_plasma_energy_of_free_electrons_eV": 3.76, "least_unscreened_plasma_energy_over_polarisations_eV": 3.55, "polarisation_of_plasmon_and_onset": "none, as they are those of the mean ε", "lowest_plasmon_eV": 19.88, "interband_onset_eV": null, "reflectance_percent": {"450 nm": 44, "550 nm": 56, "633 nm": 59, "650 nm": 60}, "permittivity_at_633_nm": {"ε1": -5.1, "ε2": 22}, "interband_ε2": {"0.5 eV": 16, "0.75 eV": 24, "1 eV": 28, "1.25 eV": 30, "1.5 eV": 36, "2 eV": 21, "3 eV": 9.9, "5 eV": 8.6}, "plasmonic_quality_−ε1/ε2_at_633_nm": 0.22, "colour_CIELAB": {"L*": 79, "a*": -2, "b*": 11, "C*": 12}, "sunlight_absorbed_by_an_opaque_piece_percent": 45, "daylight_through_a_10_nm_film_percent": 26, "width_of_hyperbolic_range_eV": 0.0, "absorption_of_a_small_sphere_in_water_um2_per_um3": {"400 to 700 nm": 19, "700 to 1350 nm": 3.9}, "mean_interband_ε2_from_800_to_2500_nm": 28}, "structure": {"cell": {"a": 4.042, "c": 6.346}, "sites": [["Fe", "2a", 0, 0, 0], ["Rh", "2b", 0, 0, 0.5], ["Al", "4d", 0, 0.5, 0.25]], "relaxed_in": "r²SCAN", "starting_structure": "a calculated one from the Materials Project"}, "ground_state": {"method": "r²SCAN", "program": "dft", "energy_above_hull_meV_per_atom": 30, "magnetic_order": "antiferromagnetic"}, "notes_on_the_results": {"notes": ["The free electrons' plasma energy is 3.76 eV (3.9 across c and 3.6 along c). The mean ε₁ first rises through zero at 0.58 eV, but with an ε₂ of 26 that is too damped to count as a plasmon. The lowest zero that is sharp, or has little loss, is the plasmon at 19.88 eV.", "Up to 8 eV, the mean ε₂ of the transitions between bands has local peaks of 36 at 1.5 eV and 8.7 at 5.1 eV. It is already over 1 at 0.3 eV, the lowest energy that is looked at, so no onset is given. A clear window, in which it stays under 1 just above the plasmon, is looked for only where the plasmon lies under 5 eV.", "At 633 nm, by axis, ε is −3.3 + 17i across c and −8.5 + 33i along c. Depending on the polarisation, it reflects 55% across c and 66% along c, a contrast of 11 points.", "Between 0.5 and 5 eV, a small sphere of it in water absorbs with its most prominent peak at 4.00 eV, where its cross-section for each volume is 42 μm² per μm³ and ε is −1.5 + 6.9i for the polarisation that absorbs most. The sphere's plasmon needs ε₁ near −3.5 and a small ε₂.", "From 2.60 eV to 3.21 eV, ε₁ is negative for one polarisation and positive for another, and that is the widest of several such stretches. But to count as hyperbolic it has to be larger in size than ε₂ in both, and no such range is 0.05 eV wide. Within that stretch it comes nearest at 2.93 eV, where ε is 2.3 + 9.8i across c and −2.2 + 9.1i along c.", "The remaining notes are on the crystal's structure and ground state.", "The crystal's relaxation began in space group Fm-3m with 4 atoms in the primitive cell, and didn't keep that symmetry."]}, "run_times": {"this_property": ["r²SCAN single point with independent-particle optics (8 atoms, 810 k-points, 405-point k-mesh for the optics, 95 bands, k·p interpolation between the k-points, spin-polarised): 63 s on 4 vCPUs (AMD EPYC)."]}}